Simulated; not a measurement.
{"formula": "Mg4MnTa3N8", "space_group": "R-3m", "property": "optical response and colour of a metal", "method": {"name": "r²SCAN", "program": "dft", "known_error": "In our tests on 21 metals, its reflectance near 633 nm missed the measured one by 4 percentage points in the median, but by 19 to 28 in copper, TiN and AuAl₂, and in an earlier test by 38 in VN."}, "notes": ["The spectrum is that of independent particles, without local fields or spin–orbit coupling. The free electrons' damping isn't calculated, but taken as 0.1 eV. The transitions between bands are smeared by 0.1 eV, and their lifetimes, which would smooth peaks and dips, are left out.", "A reflectance is a flat surface's at normal incidence, and the colour is that of its mirror reflection in daylight. They and ε are means over polarisations. The film is free-standing and has that mean ε, and the sunlight is AM1.5G. The sphere is far smaller than the wavelength, and a value for a range is a mean over photon energy. The dip is the lowest clear local minimum from 390 to 750 nm, and its place is only rough.", "These are the figures of the magnetic order that is given, and can change much with that order. The plasma energy and colour can be far off if the moments are false.", "The lowest plasmon is taken as the first energy at which ε₁ rises through zero with an ε₂ under 2, or under 5 if that zero is sharp. The strongest peak of energy loss can lie far higher. Over 8 eV ε₁ often grazes zero, so the plasmon can be many eV wide, and another zero could have counted. Its energy hasn't been tested against measurement.", "The remaining notes are on the crystal's structure and ground state.", "r²SCAN can give a metal moments that are too large, or that the real one lacks, and can choose the wrong order."], "caution": "The crystal's structure or ground state is in some doubt; see the notes after the results.", "values": {"unscreened_plasma_energy_of_free_electrons_eV": 3.54, "least_unscreened_plasma_energy_over_polarisations_eV": 2.64, "polarisation_of_plasmon_and_onset": "across c", "lowest_plasmon_eV": 21.7, "interband_onset_eV": null, "reflectance_percent": {"450 nm": 22, "550 nm": 23, "633 nm": 19, "650 nm": 17}, "permittivity_at_633_nm": {"ε1": 5.7, "ε2": 2.1}, "dip_in_reflectance": {"wavelength_nm": 730, "reflectance_percent": 10}, "interband_ε2": {"0.5 eV": 10, "0.75 eV": 5.2, "1 eV": 3.4, "1.25 eV": 1.2, "1.5 eV": 1.3, "2 eV": 2.2, "3 eV": 3.6, "5 eV": 3.4}, "colour_CIELAB": {"L*": 53, "a*": -1, "b*": -2, "C*": 2}, "sunlight_absorbed_by_an_opaque_piece_percent": 66, "daylight_through_a_10_nm_film_percent": 69, "width_of_hyperbolic_range_eV": 0.17, "absorption_of_a_small_sphere_in_water_um2_per_um3": {"400 to 700 nm": 7.2, "700 to 1350 nm": 16}, "mean_interband_ε2_from_800_to_2500_nm": 3.7}, "structure": {"cell": {"a": 6.154, "c": 15.214}, "sites": [["Mg", "3a", 0, 0, 0], ["Mg", "9e", 0.5, 0, 0], ["Mn", "3b", 0, 0, 0.5], ["Ta", "9d", 0.5, 0, 0.5], ["N", "6c", 0, 0, 0.2464], ["N", "18h", 0.1613, 0.8387, 0.0877]], "relaxed_in": "r²SCAN", "starting_structure": "a calculated one from the Alexandria database"}, "ground_state": {"method": "r²SCAN", "program": "dft", "energy_above_hull_meV_per_atom": 64, "magnetic_order": "ferromagnetic", "kind_of_order_is_decided_in_this_method": false}, "notes_on_the_results": {"notes": ["The free electrons' plasma energy is 3.54 eV (3.9 across c and 2.6 along c). The plasmon is given for light polarised across c, where the crystal conducts best. That polarisation's ε₁ first rises through zero at 1.48 eV, but with an ε₂ of 2.2 that is too damped to count as a plasmon. With such a loss a zero counts only if its width is under a fifth of its energy, and this one's width is 0.36 eV. The lowest zero that is sharp, or has little loss, is the plasmon at 21.70 eV. By axis, the lowest plasmons are: none under 8 eV (a zero at 1.48 eV is too damped) across c and 1.10 eV along c.", "Up to 8 eV, the mean ε₂ of the transitions between bands has a local peak of 6.9 at 3.5 eV. For light polarised across c, the ε₂ of the transitions between bands is already over 1 at 0.3 eV, the lowest energy that is looked at, so no onset is given. A clear window, in which it stays under 1 just above the plasmon, is looked for only where the plasmon lies under 5 eV.", "Between 0.5 and 5 eV, a small sphere of it in water absorbs with its most prominent peak at 1.30 eV, where its cross-section for each volume is 43 μm² per μm³ and ε is −3.3 + 2.2i for the polarisation that absorbs most. The sphere's plasmon needs ε₁ near −3.5 and a small ε₂.", "From 1.18 eV to 1.35 eV the crystal is hyperbolic: ε₁ is negative for one polarisation and positive for another, and in both larger in size than ε₂. The loss matters least at 1.24 eV, where ε is −4.8 + 2.5i across c and 1.7 + 0.80i along c. Its lower end is set by the positive ε₁, and just beyond it ε is 0.89 + 0.97i along c. Its upper end is set by the negative ε₁, and just beyond it ε is −2.0 + 2.1i across c.", "The remaining notes are on the crystal's structure and ground state.", "The magnetic order is undecided, since the lowest states are too close to rank with confidence.", "Without a U, r²SCAN may turn an insulating nitride with moments into a metal: in our tests HSE06 opened a gap of over 0.3 eV in 12 of 40 such metals."]}, "run_times": {"this_property": ["r²SCAN single point with independent-particle optics (16 atoms, 12×12×12 k-mesh, 148 bands, k·p interpolation between the k-points, spin-polarised): 86 s on 16 vCPUs (AMD EPYC)."]}}